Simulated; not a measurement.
{"formula": "C10H8Cl2N2S2Sn", "space_group": "C2/c", "property": "spin–orbit splittings at the band edges", "method": {"name": "r²SCAN with spin–orbit coupling", "program": "dft", "known_error": "In our tests on 11 semiconductors with no atom heavier than tellurium, r²SCAN's split-off energies were typically 5% under the measured ones (in Carrier and Wei, arXiv:cond-mat/0403409), while its gaps are usually too narrow, and its spin splittings have had only one test against measurement (Sakano et al., arXiv:1205.3005)."}, "notes": ["The bands, and so the gap, were made self-consistent with spin–orbit coupling, with no atom moved.", "The crystal has an inversion, which with time reversal keeps every level twofold, so no band's spins are split.", "Coordinates of k are in the reciprocal axes of the conventional cell.", "The remaining notes are on the crystal's structure and ground state.", "In a crystal of molecules, the gap in r²SCAN+rVV10 was typically 35 to 45% narrower than by G₀W₀ in our tests."], "values": {"r²SCAN_gap_without_the_coupling_eV": 2.77, "r²SCAN_gap_with_the_coupling_eV": 2.77, "valence_top_at": "Γ", "conduction_bottom_at": "near k = (0.35, 0.02, 0.33)", "valence_spin_splitting_meV": 0, "valence_spin_splitting_coefficient_α_eV_Å": 0, "conduction_spin_splitting_meV": 0, "conduction_spin_splitting_coefficient_α_eV_Å": 0}, "structure": {"cell": {"a": 6.236, "b": 12.81, "c": 16.393, "beta": 100.11}, "sites": [["N", "8f", 0.052, 0.0092, 0.1613], ["H", "8f", 0.0612, 0.1983, 0.5217], ["H", "8f", 0.1388, 0.429, 0.8092], ["H", "8f", 0.1505, 0.4226, 0.5052], ["H", "8f", 0.1972, 0.3025, 0.9264], ["Sn", "4e", 0, 0.8803, 0.25], ["C", "8f", 0.0286, 0.1452, 0.4694], ["C", "8f", 0.146, 0.0092, 0.3882], ["C", "8f", 0.1739, 0.1446, 0.0825], ["C", "8f", 0.191, 0.0776, 0.4552], ["C", "8f", 0.2083, 0.0753, 0.148], ["S", "8f", 0.1745, 0.4182, 0.1409], ["Cl", "8f", 0.1919, 0.2457, 0.6806]], "relaxed_in": "r²SCAN+rVV10", "starting_structure": "a measured one from the Crystallography Open Database"}, "ground_state": {"method": "r²SCAN+rVV10", "program": "dft", "energy_above_hull_meV_per_atom": 253, "magnetic_order": "none"}, "notes_on_the_results": {"notes": ["Without the coupling, neither edge is a threefold level that lies clear of the other bands, so no split-off energy is given."]}, "run_times": {"this_property": ["r²SCAN single point, 2 runs (50 atoms): 7 s (16 k-points) and 10 s (75 k-points) on 16 vCPUs (AMD EPYC).", "r²SCAN single point with band energies, 3 runs (50 atoms, 16 k-points): from 8 s (bands at 15 k-points) to 17 s (bands at 39 k-points) on 16 vCPUs (AMD EPYC), summing to 34 s.", "r²SCAN+SOC single point with band energies (50 atoms, 16 k-points, with a search for the band edges over many further k-points): 20 s on 16 vCPUs (AMD EPYC).", "Together these used 19 vCPU-minutes."]}}